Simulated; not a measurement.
{"formula": "Sc2Fe3Rh", "space_group": "P6_3/mmc", "property": "relaxed structure and formation energy", "method": {"name": "r²SCAN", "program": "dft", "known_error": "On magnetic metals in our tests, it missed measured formation enthalpies by 0.08 eV per atom and volumes by 2% on average. Its competing phases and elements may have used any of our builds. Put on one zero, their energies agreed within 0.13 meV per atom in nine of ten, but about one magnetic run in fifty ended in another state."}, "notes": ["A learned potential took the relaxation's first steps, and DFT finished it. No distortion of lower symmetry was looked for, except any that an order of spins or orbitals brings, so the crystal may be unstable against one.", "The hull is built from a list of measured and predicted phases of these elements, in the same method. Most of those were relaxed by a learned potential and then loosely by DFT, which in a few left the potential's cell as it was.", "In our tests the cohesive energies of 22 transition metals missed by 0.4 eV per atom on average, and a compound carries its elements' errors in proportion.", "The states at the Fermi level are averaged over about 0.1 eV.", "The formation energy is relative to hcp Sc (ferromagnetic in r²SCAN, unlike the real metal; the moments lower that metal by about 40 meV per Sc atom), ferromagnetic bcc Fe and fcc Rh.", "Our list of phases has no other structure of this formula, so none was compared.", "r²SCAN puts the magnetic metals Cr, Fe and Co too low in energy beside many of their compounds, so one that has been made can seem unstable, most of all where that element is among its competing phases. In our tests, the formation energies of CoSb, Co₂P, Zr₂Co, HfCo₂, FeGe, FeSi and Cr₃Si lay about 0.1 to 0.2 eV per atom above measured ones, but those of Pt's alloys with Cr or Fe (CrPt₃, FePt, FePt₃ and Fe₃Pt) lay about as far below.", "r²SCAN can give a metal moments that are too large, or that the real one lacks, and can choose the wrong order."], "structure": {"cell": {"a": 5.001, "c": 8.427}, "sites": [["Sc", "4f", "1/3", "2/3", 0.0626], ["Fe", "6h", 0.8291, 0.6582, 0.25], ["Rh", "2a", 0, 0, 0]], "relaxed_in": "r²SCAN", "before_relaxation": {"source": "a calculated one from the Alexandria database", "space_group": "P6_3/mmc", "cell": {"a": 4.935, "c": 8.458}, "sites": [["Sc", "4f", "1/3", "2/3", 0.065], ["Fe", "6h", 0.828, 0.656, 0.25], ["Rh", "2a", 0, 0, 0]]}}, "values": {"formation_energy_eV_per_atom": -0.363, "energy_above_hull_meV_per_atom": 78, "cohesive_energy_eV_per_atom": 4.95, "band_gap_eV": 0.0, "states_at_fermi_level_per_eV_per_atom": 0.53, "unenhanced_sommerfeld_coefficient_mJ_per_K2_per_mol_of_atoms": 1.26, "density_g_per_cm3": 6.56, "volume_Å3_per_atom": 15.21, "magnetic_order": "ferrimagnetic", "kind_of_order_is_decided_in_this_method": true, "net_moment_μB_per_formula_unit": 6.43, "dimensions_of_bonding": 3, "is_polar": false, "nearest_neighbours_Å": {"Fe–Fe": 2.44, "Fe–Rh": 2.57, "Sc–Rh": 2.94}, "neighbours": {"Sc": "3 Rh at 2.94 Å, 9 Fe (6 at 2.96 and 3 at 2.99 Å) and 4 Sc (3 at 3.07 and 1 at 3.16 Å)", "Fe": "4 Fe (2 at 2.44 and 2 at 2.56 Å), 2 Rh at 2.57 Å and 6 Sc (4 at 2.96 and 2 at 2.99 Å) [icosahedron]", "Rh": "6 Fe at 2.57 Å and 6 Sc at 2.94 Å [icosahedron]"}, "lowest_mixture_of_other_formulas": [{"formula": "Sc6Fe23", "space_group": "Fm-3m", "share_of_atoms": 0.439, "formation_energy_eV_per_atom": -0.105, "structure_is_by_analogy": true}, {"formula": "ScRh", "space_group": "Pm-3m", "share_of_atoms": 0.333, "formation_energy_eV_per_atom": -1.075, "structure_is_from": "the Materials Project"}, {"formula": "ScFe2", "space_group": "Fd-3m", "share_of_atoms": 0.227, "formation_energy_eV_per_atom": -0.164, "structure_is_from": "the Materials Project"}], "energy_above_that_mixture_meV_per_atom": 78}, "run_times": {"relaxation_and_ground_state": ["The learned potential PET-OMat, first guess at the structure, which DFT may not use (12 atoms): 10 s on 4 vCPUs (Intel Xeon).", "r²SCAN single point (12 atoms, 75 k-points, spin-polarised): 22 s on 4 vCPUs (Intel Xeon).", "r²SCAN relaxation, 3 runs (spin-polarised): from 9 s (12 atoms, 320 k-points, 6 steps) to 35 s (24 atoms, 192 k-points, 5 steps) on 16 vCPUs (AMD EPYC), summing to 74 s.", "r²SCAN single point, 6 runs (12 atoms, light settings): from 9 s (245 k-points) to 23 s (245 k-points, spin-polarised) on 4 vCPUs (Intel Xeon), summing to 1.7 min.", "r²SCAN single point, 9 runs (spin-polarised): from 9 s to 48 s (both of those: 24 atoms, 120 k-points, light settings) on 16 vCPUs, summing to 3.4 min.", "r²SCAN single point with band energies (12 atoms, 600 k-points, bands at 125 k-points, spin-polarised): 23 s on 16 vCPUs (Intel Xeon).", "Together these used 89 vCPU-minutes."]}}